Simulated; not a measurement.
{"property": "capture of carriers at a defect's level", "host": "zircon, ZrSiO₄", "formula": "ZrSiO4", "space_group": "I4_1/amd", "defect": "N on a site of O", "symbol": "N_O", "level": "(+2/+1)", "method": "Every value is calculated by DFT, and not measured, in our plane-wave PAW DFT code. Each is under its method's name: the screened hybrid HSE06; DD-r²SCAN, which is r²SCAN with a share of 1/ε∞ = 0.257 of unscreened exact exchange; the middle-range hybrid HISS; or plain r²SCAN, whose gap is too narrow. The cell has 180 sites, on r²SCAN's lattice, with one mean-value k-point and smooth cutoffs centred on 510 eV (HSE06 and HISS) and 540 eV (DD-r²SCAN and r²SCAN). Each charge's start came from a search of many sites, shapes and spins in r²SCAN and HSE06, on an earlier build. HSE06 relaxed those starts. To find two states that a downhill path joins, one charge's structure is then given the other charge and relaxed. Each method relaxed both states at those spins, and followed each along the line through the minima, with closed shells kept unpolarised. Lower electronic states were searched for at both minima's structures, and not at the other points. The points take a looser SCF tolerance than the default, which moved a test's energy by under 0.2 meV. Where the carrier leaves its orbital on the defect, the difference of the two curves is extended as a straight line. Levels have Kumagai and Oba's correction (Phys. Rev. B 89, 195205), and count from that method's own band edges. The ions beyond the cell are added, as a second vibration that a point charge displaces, to the relaxation energies, Huang–Rhys factors, light, barriers and cross-sections. Cross-sections follow Alkauskas, Yan and Van de Walle (Phys. Rev. B 90, 075202), on each method's anharmonic curves. All take HSE06's electron–phonon coupling with the bands within 26 meV of the edge, uncorrected for the cell's charge, and a point charge's Sommerfeld factor at HSE06's harmonic mean mass. That analysis is by our own code. There is no spin–orbit coupling, dispersion term, vibrational entropy or narrowing of the gap by vibrations.", "lab_check": {"result": "This kind missed most of the marks that were set before it was compared with measurements. Only its levels passed. The figures are HSE06's, mostly for Si, Ge and GaN, and no gate oxide or silicon nitride was checked.", "levels": "Passed in HSE06 and DD-r²SCAN, and missed in the other two. 55 of 57 were found, and missed by 0.13 eV on average (10% of the gap), and by up to 0.67. DD-r²SCAN's missed by 0.13, HISS's by 0.18 and r²SCAN's by 0.28. Differences within a host missed by 0.14 eV, which is 90% of their mean size, though those over 0.2 eV had the right sign in 93% of pairs. The only three in oxides (Ga₂O₃ and ZnO) were all about 0.4 eV too shallow (34 to 71% of their depth). HSE06's gaps of GaN and AlN are 8% too narrow, and the other hybrids' 5 to 16% too wide. Oxides' gaps may be further off.", "relaxation_energies": "Missed. 20 were too large by 0.17 eV on average (53% of the measured mean), as an offset and not a factor, and the other hybrids' were larger still. In GaN about 0.07 eV of that comes from how the measured ones are defined. Changes within a host were good to 28%, and those over 0.1 eV had the right sign in 96% of pairs. Ten phonon energies were 37% too low, largely as they leave out the ions beyond the cell.", "light": "Missed. All 16 energies were too low, by 0.45 eV on average (17%; DD-r²SCAN's missed by 12% and HISS's by 11%) and by up to 1.3 in ZnO, though changes over 0.2 eV within a host all had the right sign. Ten widths in GaN were within 11% on average, but their order was unreliable.", "cross_sections": "Missed badly. 30 of 44 got a value. The 16 that release under three times their relaxation energy were off by a median factor of 10, and by up to 10⁵. The other 14 were off by a median factor of about 6,000, and by up to 10¹⁰ or more, nearly all too low, as were all 7 at attractive centres.", "barriers": "Missed. The cross-sections' own had a value for only 11, which missed by 0.02 eV on average, or as much as their size. Of the 16 classical barriers on the curves, 8 were under 0.1 eV, and the rest were 0.12 to 2.3 eV. So a high barrier or a small cross-section here doesn't show that the real capture is slow."}, "known_error": "A random sample, of 69 levels of 25 defects, was repeated in HSE06 in a cell about twice as large, at one k-point. In gaps over 2 eV the levels moved by 0.3% of the gap on average, the relaxation energies by 1.5% of their mean and the barriers by 5% of theirs. In narrower gaps those were 1.3%, 7% and 27%, the last mostly in a few cases. Cross-sections typically moved under twofold, but at worst by over 10⁵ (in Ge). By the later, fuller set of those repeats, about one in nine distances between the minima, and one in seven Huang–Rhys factors, moved by 10% or more. Searching 26 crossings in all coordinates changed their barriers by about 20% of their mean, and lowered 5 by over 0.1 eV. In a small cell, VASP's HSE06 repeated 172 sums of the two relaxation energies to 0.3% of their mean in the wider gaps, and to 0.5% in the narrower. In one more it ended in another electronic state, and was 55% higher. A barrier that rests on an extended curve is rough. Searching 61 defects again, with three times the random moves, found a lower state at 7 of their 183 stable charges (4%).", "definitions": "Q is the mass-weighted distance along the straight line from the higher charge's minimum (x = 0) to the lower's (x = 1). A charge's relaxation energy is its energy at the other's structure above its own minimum. Its phonon energy is from the cell's curvature along Q about that minimum, and its Huang–Rhys factor counts the phonons in its relaxation. A barrier on the curves is the least classical energy at which the two states meet, with the carrier at its band's edge. Tunnelling or a crossing off the line can make a real activation energy far lower, and a repulsive centre's field adds to it. Marcus's is (released − λ)²/4λ, for the mean relaxation energy λ, where the two are within twofold. A capture is inverted if it releases more than the final charge's relaxation energy. Light's energies are vertical ones, between the level and that band's edge. They're given where they lie in the gap and both charges keep the carrier on the defect, and don't show that it glows. A width is at half height, for a Gaussian. It takes one vibration along the line for all those in the cell, and so is narrower than they would give wherever soft and stiff ones both take part. A cross-section is for direct capture by many phonons alone, into one final structure, and is the coefficient over √(3kT/m), with the density-of-states mass. It leaves out capture through excited or hydrogen-like states, other vibrations, Auger capture and light, so a real one can be far larger. The carrier is taken to be in its band, though many oxides trap holes by themselves. A host's atom between the sites, with an empty site beside it, has sometimes just swung aside by about 1 Å, with its bonds whole. A small v is a vacancy.", "notes_with_values_in_HSE06_unless_they_name_another_method": ["Some of these results are doubtful; see the notes after them."], "band_gap_eV": {"HSE06": 6.46, "DD-r²SCAN": 7.68, "HISS": 7.42, "r²SCAN": 5.24}, "level_above_valence_band_eV": {"HSE06": 0.99, "DD-r²SCAN": 1.7, "HISS": 1.6, "r²SCAN": 0.22}, "distance_between_the_minima_u½Å": {"HSE06": 2.06, "DD-r²SCAN": 2.13, "HISS": 2.15, "r²SCAN": 1.91}, "longest_move_of_an_atom_Å": {"HSE06": 0.2, "DD-r²SCAN": 0.22, "HISS": 0.21, "r²SCAN": 0.19}, "part_of_each_relaxation_energy_from_ions_beyond_the_cell_eV": 0.29, "states": [{"charge": 2, "net_spin_μB": 1, "structure_in_HSE06": "One N lies 0.66 Å from a 3-fold site of O, with 1 O at 1.39 Å, 1 Si at 1.82 Å and 2 Zr at 2.41 to 2.55 Å. Of the host's other atoms, these have drawn apart: O–Zr from 2.27 to 3.32 Å.", "relaxation_is_a_rough_one_from_an_extended_curve_in": "r²SCAN", "relaxation_energy_eV": {"HSE06": 1.28, "DD-r²SCAN": 1.43, "HISS": 1.51, "r²SCAN": 1.08}, "phonon_energy_meV": {"HSE06": 45, "DD-r²SCAN": 46, "HISS": 47, "r²SCAN": 44}, "Huang_Rhys_factor": {"HSE06": 25.0, "DD-r²SCAN": 28.0, "HISS": 29.0, "r²SCAN": 21.0}}, {"charge": 1, "net_spin_μB": 0, "structure_in_HSE06": "One N lies 0.52 Å from a 3-fold site of O, with 1 O at 1.50 Å, 1 Si at 1.76 Å and 2 Zr at 2.27 to 2.31 Å. Of the host's other atoms, these have drawn apart: O–Zr from 2.27 to 3.23 Å.", "relaxation_energy_eV": {"HSE06": 1.43, "DD-r²SCAN": 1.52, "HISS": 1.57, "r²SCAN": 1.27}, "phonon_energy_meV": {"HSE06": 50, "DD-r²SCAN": 50, "HISS": 51, "r²SCAN": 49}, "Huang_Rhys_factor": {"HSE06": 26.0, "DD-r²SCAN": 27.0, "HISS": 28.0, "r²SCAN": 23.0}}], "electron_capture": {"reaction": "N_O(+2) + e⁻ → N_O(+1)", "centre": "attractive", "energy_released_eV": {"HSE06": 5.47, "DD-r²SCAN": 5.98, "HISS": 5.82, "r²SCAN": 5.02}, "barrier_on_the_curves_eV": {"HSE06": "over 2.5", "DD-r²SCAN": "over 2.5", "HISS": "over 2.5", "r²SCAN": "over 2.5"}, "Marcus's_barrier_eV": {"HSE06": "over 2.5", "DD-r²SCAN": "over 2.5", "HISS": "over 2.5", "r²SCAN": "over 2.5"}, "emitted_light_eV": {"HSE06": 4.04, "DD-r²SCAN": 4.47, "HISS": 4.25, "r²SCAN": 3.75}, "its_width_at_0_K_eV": {"HSE06": 0.67, "DD-r²SCAN": 0.68, "HISS": 0.69, "r²SCAN": 0.65}, "absorbed_light_that_frees_the_carrier_eV": {"DD-r²SCAN": 7.42, "HISS": 7.33}, "doubts_on_the_cross_section": "In HSE06 the capture releases over three times its relaxation energy, where one vibration gives far too little, and other routes usually take over. An attractive centre often captures much faster through its hydrogen-like states.", "direct_multiphonon_cross_section_at_300_K_cm²": {"HSE06": "under 1e-24", "DD-r²SCAN": "under 1e-24", "HISS": "under 1e-24", "r²SCAN": "under 1e-24"}, "in_HSE06": {"coupling_eV_per_u½Å": 0.011, "coupling_taken_at": "N_O(+1)", "Sommerfeld_factor_at_300_K": 46.0}}, "hole_capture": {"reaction": "N_O(+1) + h⁺ → N_O(+2)", "centre": "repulsive", "energy_released_eV": {"HSE06": 0.99, "DD-r²SCAN": 1.7, "HISS": 1.6, "r²SCAN": 0.22}, "barrier_rests_on_an_extended_curve_in": "DD-r²SCAN, HISS and r²SCAN", "barrier_on_the_curves_eV": {"HSE06": 0.02, "DD-r²SCAN": 0.01, "HISS": 0.0}, "Marcus's_barrier_eV": {"HSE06": 0.03, "DD-r²SCAN": 0.01, "HISS": 0.0, "r²SCAN": 0.2}, "emitted_light_eV": {"DD-r²SCAN": 0.26, "HISS": 0.09}, "absorbed_light_that_frees_the_carrier_eV": {"HSE06": 2.42, "DD-r²SCAN": 3.21, "HISS": 3.17, "r²SCAN": 1.49}, "direct_multiphonon_cross_section_at_300_K_cm²": {"HSE06": 2.6e-18, "DD-r²SCAN": 3.7e-18, "HISS": 4.8e-18, "r²SCAN": 5.1e-21}, "its_range_among_the_hybrids_in_decades": 0.3, "in_HSE06": {"coupling_eV_per_u½Å": 0.032, "coupling_taken_at": "N_O(+2)", "Sommerfeld_factor_at_300_K": 0.00026, "coefficient_at_300_K_cm³_per_s": 1.5e-11, "cross_section_cm²": {"150 K": 2.1e-19, "450 K": 7.7e-18}, "its_activation_energy_near_300_K_eV": 0.08}}, "agreement_between_methods": {"the_level_lies": {"in the gap's lower half": "HSE06, DD-r²SCAN, HISS and r²SCAN"}, "the_lower_barrier_on_the_curves_is": {"the hole's": "HSE06, DD-r²SCAN, HISS and r²SCAN"}, "the_electron's_capture_is": {"inverted": "HSE06, DD-r²SCAN, HISS and r²SCAN"}, "the_hole's_capture_is": {"not inverted": "HSE06 and r²SCAN", "inverted": "DD-r²SCAN and HISS"}, "range_of_λ_among_the_hybrids_as_percent_of_its_mean": 13}, "atoms_in_HSE06": {"orbital_that_takes_the_carrier": "By Löwdin's projections at x = 0.5 and one k-point, which can make like atoms differ, it has 60% on N1 (mostly p), 9% on Zr2 (mostly d) and 8% on O1 (mostly p), and 1% on the half of the atoms that is furthest from the defect.", "bonds_and_near_distances_that_change_most_Å_from_+2_to_+1": ["Zr2–N1 2.546 → 2.270", "Zr2–O1 2.287 → 2.145", "O1–N1 1.387 → 1.498", "Zr1–N1 2.408 → 2.313", "O2–Zr3 2.181 → 2.092", "Zr2–O6 2.097 → 2.179"], "columns": "atom | place at x = 0, in Å from the defect's middle | move to x = 1, in Å | moments at x = 0 and 1, in μB | Bader charges likewise", "nearest_atoms": ["N1 | 0.00 0.00 0.00 | -0.04 -0.16 -0.11 | 0.63 0.00 | -0.65 -1.12", "O1 | -0.56 0.96 -0.83 | -0.08 0.01 -0.06 | 0.13 0.00 | -0.99 -1.11", "Si1 | -1.30 -0.55 1.15 | 0.05 -0.01 -0.06 | 0.03 0.00 | 3.27 3.27", "Zr1 | 2.28 -0.63 -0.46 | -0.07 0.02 -0.01 | 0.01 0.00 | 2.78 2.79", "O2 | -2.35 -0.73 -0.05 | -0.10 0.01 0.06 | 0.04 0.00 | -1.53 -1.53", "Zr2 | -1.22 -0.84 -2.07 | 0.06 0.04 0.10 | 0.04 0.00 | 2.77 2.74", "O3 | 0.94 -0.71 -2.32 | 0.03 0.01 -0.05 | 0.01 0.00 | -1.53 -1.53", "O4 | -1.29 0.62 2.24 | 0.03 -0.02 -0.02 | 0.02 0.00 | -1.52 -1.53", "O5 | 2.17 0.58 1.48 | 0.06 0.02 0.02 | 0.04 0.00 | -1.51 -1.53", "O6 | -1.16 -1.88 -3.89 | 0.03 0.00 0.02 | 0.00 0.00 | -1.51 -1.53", "Zr3 | -4.50 -0.66 -0.43 | 0.01 0.00 0.00 | 0.00 0.00 | 2.82 2.81"]}, "curves_in_HSE06": {"columns": "x | Q in u½Å | the cell's energy in eV above its own minimum, of N_O(+2) | of N_O(+1). Brackets mark a point that the curve leaves out, as one charge's electrons are changing their state there or before it, and a dash one that wasn't obtained.", "points": ["-1.60 | -3.30 | 2.592 | 6.678", "-1.17 | -2.40 | 1.394 | 4.831", "-0.76 | -1.56 | 0.597 | 3.308", "-0.37 | -0.76 | 0.140 | 2.066", "0.00 | 0.00 | 0.000 | 1.141", "0.25 | 0.51 | 0.065 | 0.656", "0.50 | 1.03 | 0.259 | 0.298", "0.75 | 1.54 | 0.574 | 0.076", "1.00 | 2.06 | 0.987 | 0.000", "1.34 | 2.76 | (1.511) | 0.150", "1.68 | 3.46 | – | 0.614", "2.01 | 4.14 | – | 1.417", "2.34 | 4.83 | – | 2.620"]}, "host_crystal": {"primitive_cell_Å": ["3.3114 3.3114 2.9940", "-3.3114 -3.3114 2.9940", "3.3114 -3.3114 -2.9940"], "supercell_matrix": [[-3, -2, -2], [2, 0, -1], [0, -1, 2]], "nearest_image_Å": 13.8, "means_over_directions_in_r²SCAN": {"optical_permittivity": 3.89, "static_permittivity": 12.4, "mean_longitudinal_optical_phonon_meV": 97}, "masses_of_one_band_and_valley_in_HSE06": {"electron": {"density_of_states": 4.3, "harmonic_mean": 3.1}, "hole": {"density_of_states": 3.8, "harmonic_mean": 2.2}}}, "notes_on_the_results": {"notes_with_values_in_HSE06_unless_they_name_another_method": ["This N_O(+2) lies 0.19 eV above the lowest that was found at that charge, and so is metastable. The level between the two charges' lowest states is at 1.18 eV from the valence band's edge.", "N_O(+2) is never the lowest charge (a negative U), by at least 0.55 eV: +4 and 0 are equal at 1.60 eV from the valence band's edge.", "The search for starts, in HSE06 or r²SCAN, met a state well under its own lowest N_O(+2), at this charge or another, in which the host had rearranged further or another defect had formed. That state wasn't taken as a start.", "N_O(+1) is never the lowest charge (a negative U), by at least 0.12 eV: +4 and 0 are equal at 1.60 eV from the valence band's edge.", "The search for starts, in HSE06 or r²SCAN, met a state well under its own lowest N_O(+1), at this charge or another, in which the host had rearranged further or another defect had formed. That state wasn't taken as a start.", "In r²SCAN the search's lowest N_O(+1) had a net spin of 2 μB, but that method's values here are at HSE06's spin."]}, "run_times": ["HSE06 relaxation and search for lower electronic states in our DFT code, 4 runs (180 atoms): 25 to 52 s each on one H100.", "HSE06 in our DFT code: both charges' relaxations, the points of both curves, and the searches for lower electronic states (180 atoms): 189 s on one H100.", "HSE06 relaxation of the perfect supercell, and band edges in the primitive cell, in our DFT code (180 atoms): 14 s on one H100.", "HSE06 electron–phonon couplings with the band edges in our DFT code (180 atoms): 236 s on one H100.", "DD-r²SCAN in our DFT code: both charges' relaxations, the points of both curves, and the searches for lower electronic states (180 atoms): 246 s on one H100.", "DD-r²SCAN relaxation of the perfect supercell, and band edges in the primitive cell, in our DFT code (180 atoms): 16 s on one H100.", "HISS in our DFT code: both charges' relaxations, the points of both curves, and the searches for lower electronic states (180 atoms): 254 s on one H100.", "HISS relaxation of the perfect supercell, and band edges in the primitive cell, in our DFT code (180 atoms): 27 s on one H100.", "r²SCAN in our DFT code: both charges' relaxations, the points of both curves, and the searches for lower electronic states (180 atoms): 842 s on 32 vCPUs (AMD EPYC 9755).", "r²SCAN relaxation of the perfect supercell, and band edges in the primitive cell, in our DFT code (180 atoms): 18 s on 32 vCPUs (AMD EPYC)."]}